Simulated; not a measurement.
{"formula": "CuAlS2", "space_group": "P-4m2", "property": "point defect", "of": {"defect": "Si on Al's site"}, "method": {"name": "DD-RSH-CAM supercell at one k-point, with the atoms held where r²SCAN left them after a search in PBEsol, and corrected for its size", "program": "VASP 6.6.1, with our DFT code for the band gap and the permittivities, and pydefect 0.10.1 for the correction", "known_error": "Seventeen donors' levels were 0.19 eV from measured ones on average, but the six deeper than 0.1 eV were 0.4 off and the worst 1.7."}, "notes": ["Charges from +1 to −3 were calculated, in a supercell of 48 atoms whose images lie 9.9 Å apart. There, at one mean-value k-point, away from Γ, VASP relaxed 17 defect structures with PBEsol, and then, with r²SCAN, the best at each charge that the defect held. A relaxation stops, often at its first step in the second functional, once it is predicted to gain under 4 meV more in the first or 8 meV in the second, and that gain is counted. One that runs out of steps may have up to 50 meV left. The size correction (after Kumagai and Oba) uses a static permittivity of 7.7 to 8.2 by axis.", "Only the nearest neighbours are listed, so longer bonds may be left out.", "The remaining notes are on the crystal's structure and ground state.", "r²SCAN puts Cu's and Ag's filled d levels too high, so such a compound's gap is typically 0.6 to 1.1 eV too narrow, and can close."], "caution": "Some of these results are doubtful; see the notes after them.", "structure": {"cell": {"a": 3.709, "c": 5.326}, "sites": [["Cu", "1a", 0, 0, 0], ["Al", "1c", 0.5, 0.5, 0.5], ["S", "2g", 0, 0.5, 0.2529]], "relaxed_in": "r²SCAN", "starting_structure": "a calculated one from the Open Quantum Materials Database"}, "values": {"host_band_gap_eV": 3.51, "stable_charges": [1, 0, -1], "transition_levels": [{"charges": "+1/0", "above_valence_band_eV": 2.68, "below_conduction_band_eV": 0.83}, {"charges": "0/-1", "above_valence_band_eV": 2.76, "below_conduction_band_eV": 0.74}]}, "ground_state": {"method": "r²SCAN", "program": "our DFT code", "energy_above_hull_meV_per_atom": 13, "magnetic_order": "none"}, "notes_on_the_results": {"notes": ["VASP then ran DD-RSH-CAM on six of the defect's structures and on the perfect cell, with the atoms held. Those are the states that were stable in r²SCAN or might become so, and the hybrid hasn't tested any other charge. The valence-band top is the perfect cell's highest level, moved by r²SCAN's step from its k-point to the true top, and the gap of 3.5 eV is DD-RSH-CAM's by our DFT code. DD-RSH-CAM's share of exact exchange falls from 100% at short range to 17% at long range, which is the inverse of the crystal's electronic permittivity, and is half way between at 0.4 Å. In our tests DD-RSH-CAM gives Cu₂O its measured gap, but makes those of CuCl, CuBr and CuI 0.5 to 0.8 eV too wide.", "As the Fermi level rises through the gap, the defect's charge goes from +1 to 0, then −1. (+1/0) lies 2.68 eV above the valence-band top and 0.83 eV below the conduction-band bottom. (0/−1) lies 2.76 eV above the valence-band top and 0.74 eV below the conduction-band bottom.", "Counting from the valence-band top, the study from r²SCAN's energies, in HSE06's gap of 2.8 eV, has (+1/0) at 1.71 eV; (0/−1) unsettled at 2.50 eV. That puts (+1/0) 1.05 eV below HSE06's conduction-band bottom. That study's energy at a charge of 0 isn't plain r²SCAN's, whose self-interaction tends to spread a carrier. The trapped electron's energy is taken from its orbital, as calculated in the same structure without that carrier. Not all of that study's levels are settled.", "At a charge of +1, it has 4 S at 2.18 Å, where Al had 4 S at 2.27 Å. At a charge of 0, with one unpaired electron and 71% of the atoms' spin on one Si and two S, it has 4 S at 2.28 to 2.31 Å, where Al had 4 S at 2.27 Å. At a charge of −1, it has 3 S at 2.29 Å, 1 Al at 2.58 Å and 1 Cu at 2.75 Å, where Al had 4 S at 2.27 Å (of which 1 S is now 3.57 Å away), and lies 1.4 Å off the site.", "With self-interaction taken out, the study in r²SCAN traps an electron 1.05 eV from the conduction-band bottom, at a charge of 0. Methods can differ by half an eV or more on such a carrier, even on one structure.", "The charge 0 is stable by only 0.04 eV, which is within this method's error, so it may not be stable at all.", "The remaining notes are on the crystal's structure and ground state.", "The crystal lies 13 meV per atom above another structure of this formula, a measured one (COD 9009930) in space group I-42d."]}, "run_times": {"this_property": ["Our DFT code, r²SCAN DFPT permittivity and Born charges with their ground state (4 atoms, 192 k-points, further k-points of its own for the field's response): 20 s on 4 vCPUs (AMD EPYC).", "Our DFT code, RPA@r²SCAN dielectric matrix at one q-point with its ground state (4 atoms, 8 k-points, 658 empty bands, 150 eV screening cutoff): 7 s on 4 vCPUs (AMD EPYC).", "Our DFT code, DD-RSH-CAM single point (4 atoms, 108 k-points): 7 s on 16 vCPUs (AMD EPYC).", "Our DFT code, DD-RSH-CAM's screened stand-in single point with band energies (4 atoms, 108 k-points, bands at 1 k-point): 15 s on 16 vCPUs (AMD EPYC).", "Our DFT code, r²SCAN single point (4 atoms, 108 k-points): 5 s on 4 vCPUs (AMD EPYC).", "Our DFT code, HSE06 single point with band energies (4 atoms, 108 k-points, bands at 1 k-point): 11 s on 16 vCPUs (AMD EPYC).", "Our DFT code, r²SCAN single point with band energies (4 atoms, 256 k-points, bands at 4 k-points): 6 s on 4 vCPUs (AMD EPYC).", "Our DFT code, r²SCAN DFPT Γ-point phonons, permittivity and Born charges with their ground state (4 atoms, 192 k-points, further k-points of its own for the field's response): 41 s on 4 vCPUs (AMD EPYC).", "pydefect, finite-size charge corrections, 27 runs: 2 to 3 s each on 4 vCPUs, summing to 55 s.", "Its runs, timed or not, include those on the perfect crystal, and the semilocal search for the defect's structures."]}}